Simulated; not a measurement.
{"formula": "Mo2N", "space_group": "I4_1/amd", "property": "dilute substitutional solute", "of": {"solute": "Nb", "on_the_site_of": "Mo"}, "method": {"name": "r²SCAN supercell, relaxed in a fixed cell and corrected for its strain", "program": "dft", "known_error": "In pure non-magnetic metals, plain r²SCAN missed 22 measured heats of solution by 0.13 eV on average and up to 0.5, 32 changes of volume by 0.6 Å³ and up to 3.8, with transition metals' the worst, and 18 bindings with a vacancy by 0.07 eV and up to 0.2, and all three heats at saturation were 0.3 to 0.7 eV too high; no compound was checked."}, "notes": ["One atom of Nb took the place of one of Mo in a supercell of 72 atoms that repeats every 9.9 Å, and the atoms were relaxed in the fixed cell.", "No site between the atoms was calculated. Each relaxation kept its starting symmetry, so a lower form with less would have been missed. Zero-point motion and the entropy of vibrations are left out.", "The remaining notes are on the crystal's structure and ground state.", "A real form can lie above another if it is made at high pressure or temperature. DFT can also misrank two forms, as r²SCAN puts rutile above anatase, and hcp Co above bcc."], "caution": "The crystal's structure or ground state is in some doubt; see the notes after the results.", "values": {"replaces": "Mo", "heat_of_solution_from_its_element_eV": -1.19, "chemical_potential_of_the_replaced_atom_for_that_heat_from_its_element_eV": 0.0, "heat_of_solution_at_saturation_eV": 0.41, "change_of_volume_Å3_per_solute_atom": 1.7}, "structure": {"origin_choice": 2, "cell": {"a": 4.256, "c": 7.922}, "sites": [["Mo", "8e", 0, 0.25, 0.1386], ["N", "4a", 0, 0.75, 0.125]], "relaxed_in": "r²SCAN", "starting_structure": "a measured one from the Crystallography Open Database"}, "ground_state": {"method": "r²SCAN", "program": "dft", "energy_above_hull_meV_per_atom": 44, "magnetic_order": "none"}, "notes_on_the_results": {"notes": ["Its heat of solution on Mo is −1.19 eV, counted from bcc Nb (space group Im-3m), so dissolving it gives off heat. That is for the growth of the host that favours the solute most, with a chemical potential, counted from the element at 0 K, of 0.00 eV for Mo, in equilibrium with solid Mo₅N₆ (structure by analogy). At saturation the heat on Mo is 0.41 eV, with chemical potentials, counted from the elements at 0 K, of −1.60 eV for Nb and 0.00 eV for Mo, in equilibrium with solid NbMoN (structure by analogy). The higher that is, the less dissolves there. The other elements' sites weren't calculated, and may be cheaper. The host lies 44 meV per atom above its competing phases, which set the chemical potentials. Its own atoms' are on average that much higher, and one element's may be several times that, which would shift the heats.", "Relaxing moves the nearest atoms: 3 N by 0.03 Å outwards on average. By the cell's stress and the host's bulk modulus, each atom of Nb would swell the crystal by 1.7 Å³, or 14% of a mean atom's volume. The Nb has next to no moment.", "The remaining notes are on the crystal's structure and ground state.", "Another structure of this formula, one built by analogy with a form of Tc₂N, in space group P6_3/mmc, lies 25 meV per atom below the crystal."]}, "run_times": {"this_property": ["Choice of a supercell: 2 s on 16 vCPUs (Intel Xeon).", "r²SCAN single point, 6 runs: from 18 s (6 atoms, 2,160 k-points) to 5.5 min (72 atoms, 180 k-points) on 16 vCPUs (AMD EPYC), summing to 14 min.", "r²SCAN relaxation in a fixed cell, 2 runs (72 atoms, 3×3×3 k-mesh): 2.3 min (6 steps) and 2.9 min (9 steps) on 16 vCPUs (AMD EPYC).", "Together these used 5.2 vCPU-hours.", "Its runs, timed or not, include those on the perfect crystal, but not any shared ones behind its elements' energies and its competing phases."]}}